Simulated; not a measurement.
{"formula": "Sr3AgSn3", "space_group": "C2/m", "property": "relaxed structure and formation energy", "method": {"name": "r²SCAN", "program": "dft", "known_error": "On alloys and other crystals with few anions or none in our tests, it missed measured formation enthalpies by 0.05 eV per atom and volumes by 1.5% on average. Its competing phases and elements may have used any of our builds. Put on one zero, their energies agreed within 0.13 meV per atom in nine of ten, but about one magnetic run in fifty ended in another state."}, "notes": ["A learned potential took the relaxation's first steps, and DFT finished it. No distortion of lower symmetry was looked for, except any that an order of spins or orbitals brings, so the crystal may be unstable against one.", "The values with spin–orbit coupling rest on a further run, with no atom moved. All the others leave it out.", "The hull is built from a list of measured and predicted phases of these elements, in the same method. Most of those were relaxed by a learned potential and then loosely by DFT, which in a few left the potential's cell as it was.", "In our tests the cohesive energies of 22 transition metals missed by 0.4 eV per atom on average, and a compound carries its elements' errors in proportion.", "The states at the Fermi level are averaged over about 0.1 eV.", "A label such as Sr1 counts that element's sites, in the structure's order.", "The formation energy is relative to fcc Sr (ferromagnetic in r²SCAN, unlike the real metal; the moments lower that metal by about 8 meV per Sr atom), fcc Ag and grey Sn.", "Our list of phases has no other structure of this formula, so none was compared.", "r²SCAN puts grey tin, the reference for Sn, about 0.1 eV per atom too far below white tin, the metal (against the real difference in Mehl et al., arXiv:2010.07168). So a metal's formation energy can be about 0.1 eV too high for each Sn atom, as our fit to measured intermetallics also finds, with a wide scatter. That changes its energy above the hull only where elemental Sn is a competing phase."], "values": {"formation_energy_eV_per_atom": -0.699, "energy_above_hull_meV_per_atom": 3, "cohesive_energy_eV_per_atom": 3.28, "band_gap_eV": 0.0, "states_at_fermi_level_per_eV_per_atom": 0.26, "unenhanced_sommerfeld_coefficient_mJ_per_K2_per_mol_of_atoms": 0.62, "density_g_per_cm3": 5.44, "volume_Å3_per_atom": 31.68, "magnetic_order": "none", "formation_energy_with_spin_orbit_eV_per_atom": -0.701, "band_gap_with_spin_orbit_eV": 0.0, "states_at_fermi_level_with_spin_orbit_per_eV_per_atom": 0.26, "dimensions_of_bonding": 3, "is_polar": false, "nearest_neighbours_Å": {"Ag–Sn": 2.86, "Sn–Sn": 2.92, "Sr–Sn": 3.41}, "neighbours": {"Sr1": "7 Sn at 3.43 to 3.67 Å, 4 Ag (2 at 3.44, 1 at 3.52 and 1 at 3.55 Å) and 1 Sr at 4.00 Å", "Sr2": "7 Sn at 3.42 to 3.53 Å and 6 Sr at 3.94 to 4.40 Å", "Sr3": "6 Sn (1 at 3.41, 3 at 3.47 and 2 at 3.50 Å), 2 Ag at 3.58 Å and 6 Sr at 3.94 to 4.36 Å", "Ag": "4 Sn (2 at 2.86, 1 at 2.90 and 1 at 3.22 Å) and 6 Sr at 3.44 to 3.58 Å", "Sn1": "3 Ag (2 at 2.86 and 1 at 3.22 Å), 1 Sn at 2.92 Å and 6 Sr at 3.41 to 3.67 Å", "Sn2": "2 Sn at 2.92 and 2.95 Å (105° apart) and 7 Sr at 3.42 to 3.53 Å", "Sn3": "1 Ag at 2.90 Å, 1 Sn at 2.95 Å (Ag–Sn–Sn 109°) and 7 Sr (3 at 3.47, 2 at 3.48 and 2 at 3.50 Å)"}, "lowest_mixture_of_other_formulas": [{"formula": "SrSn", "space_group": "Cmcm", "share_of_atoms": 0.571, "formation_energy_eV_per_atom": -0.795, "structure_is_from": "the Materials Project"}, {"formula": "SrAgSn", "space_group": "Imm2", "share_of_atoms": 0.429, "formation_energy_eV_per_atom": -0.578, "structure_is_by_analogy": true}], "energy_above_that_mixture_meV_per_atom": 3}, "structure": {"cell": {"a": 11.876, "b": 4.959, "c": 16.079, "beta": 110.45}, "sites": [["Sr", "4i", 0.047, 0, 0.3865], ["Sr", "4i", 0.0977, 0, 0.9201], ["Sr", "4i", 0.2453, 0, 0.2305], ["Ag", "4i", 0.249, 0, 0.6073], ["Sn", "4i", 0.3697, 0, 0.4564], ["Sn", "4i", 0.3877, 0, 0.9239], ["Sn", "4i", 0.4611, 0, 0.7663]], "relaxed_in": "r²SCAN", "before_relaxation": {"source": "a calculated one from the Alexandria database", "space_group": "C2/m", "cell": {"a": 11.926, "b": 4.972, "c": 16.114, "beta": 110.23}, "sites": [["Sr", "4i", 0.0438, 0, 0.3857], ["Sr", "4i", 0.0979, 0, 0.9202], ["Sr", "4i", 0.2441, 0, 0.2303], ["Ag", "4i", 0.251, 0, 0.6074], ["Sn", "4i", 0.3684, 0, 0.4569], ["Sn", "4i", 0.3869, 0, 0.924], ["Sn", "4i", 0.4629, 0, 0.766]]}}, "notes_on_the_results": {"notes": ["The relaxed crystal is itself among the listed phases, one from Alexandria.", "No moments survive from a start with parallel spins.", "Its electrons could fill whole bands, but these overlap the next by at least 1.41 eV."]}, "run_times": {"relaxation_and_ground_state": ["The learned potential PET-MAD, first guess at the structure, which DFT may not use (14 atoms): 10 s on 4 vCPUs (Intel Xeon).", "r²SCAN single point (14 atoms, 25 k-points, spin-polarised): 19 s on 4 vCPUs (AMD EPYC).", "r²SCAN single point, 3 runs (14 atoms): from 9 s (98 k-points, light settings) to 18 s (225 k-points) on 16 vCPUs (AMD EPYC), summing to 44 s.", "r²SCAN relaxation (14 atoms, 120 k-points, 5 steps): 24 s on 16 vCPUs (AMD EPYC).", "r²SCAN single point with band energies (14 atoms, 120 k-points, bands at 168 k-points): 33 s on 16 vCPUs (AMD EPYC).", "r²SCAN single point with density of states (14 atoms, 54 k-points, 432-point k-mesh for the density of states): 19 s on 16 vCPUs (AMD EPYC).", "r²SCAN+SOC single point with density of states (14 atoms, 54 k-points, 432-point k-mesh for the density of states): 83 s on 16 vCPUs (AMD EPYC).", "Together these used 56 vCPU-minutes."]}}